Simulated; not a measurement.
{"formula": "Ba3Al2ThO8", "space_group": "P-3m1", "property": "band gap", "method": {"name": "HSE06, without phonons or spin–orbit coupling, but for the values that name the coupling", "program": "dft", "known_error": "In our tests on crystals other than halides to which it gave 4 to 6 eV, HSE06 missed 14 measured band gaps by 0.4 eV on average, nearly always too narrow, and 28 edges of absorption by as much, either way."}, "notes": ["The change that spin–orbit coupling makes to the gap is from HSE06 made self-consistent with it."], "values": {"band_gap_eV": 5.33, "gap_type": "direct", "valence_top_at": "Γ", "conduction_bottom_at": "Γ", "least_direct_gap_eV": 5.33, "band_gap_with_spin_orbit_eV": 5.29, "least_direct_gap_with_spin_orbit_eV": 5.29}, "structure": {"cell": {"a": 5.955, "c": 7.601}, "sites": [["Ba", "1a", 0, 0, 0], ["Ba", "2d", "1/3", "2/3", 0.3149], ["Al", "2d", "1/3", "2/3", 0.7818], ["Th", "1b", 0, 0, 0.5], ["O", "2d", "1/3", "2/3", 0.007], ["O", "6i", 0.1749, 0.8251, 0.687]], "relaxed_in": "r²SCAN", "starting_structure": "a calculated one from the Alexandria database"}, "ground_state": {"method": "r²SCAN", "program": "dft", "energy_above_hull_meV_per_atom": 66, "band_gap_eV": 4.56, "band_gap_with_spin_orbit_eV": 4.51, "magnetic_order": "none"}, "run_times": {"this_property": ["HSE06 single point with band energies (14 atoms, 36 k-points, bands at 3 k-points): 34 s on 16 vCPUs (Intel Xeon).", "HSE06 single point (14 atoms, 18 k-points): 9 s on 16 vCPUs (Intel Xeon).", "HSE06+SOC single point (14 atoms, 18 k-points): 60 s on 16 vCPUs (Intel Xeon).", "Together these used 27 vCPU-minutes."]}}